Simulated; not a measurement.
{"formula": "V2GeC", "space_group": "P6_3/mmc", "property": "relaxed structure and ground state", "method": {"name": "revPBE+D3", "program": "dft", "in_general": "The crystal is relaxed with density functional theory in a plane-wave PAW code, using revPBE+D3, with spin. That is revPBE, a GGA functional, with the D3(BJ) correction for dispersion forces. DFT starts from a learned potential's guess (PET-MAD or PET-OMat) where that lies near the starting structure, and from the starting structure too where the guess goes far. A few collinear magnetic orders are tried wherever a moment survives, and the relaxation keeps the starting symmetry unless such an order lowers it. All this is at 0 K, for perfectly ordered crystals, without zero-point energy, spin–orbit coupling or a Hubbard U."}, "structure": {"cell": {"a": 2.943, "c": 12.026}, "sites": [["V", "4f", "1/3", "2/3", 0.5897], ["Ge", "2c", "1/3", "2/3", 0.25], ["C", "2a", 0, 0, 0]], "relaxed_in": "revPBE+D3", "starting_structure": "a calculated one from the Materials Project", "before_relaxation": {"space_group": "P6_3/mmc", "cell": {"a": 3.005, "c": 12.024}, "sites": [["V", "4f", "1/3", "2/3", 0.5892], ["Ge", "2c", "1/3", "2/3", 0.25], ["C", "2a", 0, 0, 0]]}}, "values": {"volume_Å3_per_atom": 11.28, "density_g_per_cm3": 6.87, "formation_energy_eV_per_atom": -0.555, "band_gap_eV": 0.0, "magnetic_order": "none"}, "notes_on_the_results": {"notes": ["Relaxed V₂GeC: space group P6_3/mmc, 8 atoms in the primitive cell, 11.28 Å³ per atom, 6.87 g/cm³", "Neighbours: V has 3 C at 2.01 Å, 3 Ge at 2.57 Å and 9 V (3 at 2.75 and 6 at 2.94 Å). Ge has 6 V at 2.57 Å and 6 Ge at 2.94 Å [anticuboctahedron]. C has 6 V at 2.01 Å [CV₆ octahedron, angles 86 to 94°].", "Formation energy: −0.555 eV per atom, from bcc V (space group Im-3m), Ge (space group Fd-3m) and graphite (space group P6_3/mmc).", "Magnetism: no moments. No lower state came from starting with parallel or opposed spins.", "Band gap (revPBE+D3): none, so it is a metal. The density of states at the Fermi level, averaged over about 0.1 eV, is 0.67 per eV per atom."]}, "run_times": {"this_calculation": ["revPBE+D3 single point, 11 runs: from 3 s (8 atoms, 128 k-points, spin-polarised) to 8 s (16 atoms, 216 k-points, spin-polarised, light settings) on 4 vCPUs (AMD EPYC), summing to 51 s.", "revPBE+D3 relaxation (8 atoms, 441 k-points, 6 steps): 5 s on 4 vCPUs (AMD EPYC).", "revPBE+D3 single point with band energies (8 atoms, 676 k-points, bands at 216 k-points): 8 s on 4 vCPUs (AMD EPYC).", "s-dftd3, D3 dispersion energies at several volumes (8 atoms): 1 s on 4 vCPUs (Intel Xeon).", "Together these used 4.3 vCPU-minutes."]}}